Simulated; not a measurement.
{"formula": "Al9CrO12(BO3)2", "space_group": "P1", "property": "band gap", "method": {"name": "HSE06, without phonons or spin–orbit coupling", "program": "dft", "known_error": "In our tests on 44 magnetic insulators of 3d metals, HSE06 missed the measured gap, mostly an edge of absorption, by 0.7 eV on average, and was usually too wide."}, "notes": ["Excitations within a partly filled d shell can absorb light far below this gap.", "Coordinates of k are in the reciprocal axes of the conventional cell.", "The remaining notes are on the crystal's structure and ground state.", "r²SCAN+U can choose the wrong magnetic order, or give one to a crystal that really has none."], "caution": "The crystal's structure or ground state is in some doubt; see the notes after the results.", "structure": {"cell": {"a": 5.722, "b": 7.715, "c": 8.049, "alpha": 90.11, "beta": 110.69, "gamma": 90.12}, "sites": [["Al", "1a", 0, 0, 0], ["Al", "1a", 0.0391, 0.3507, 0.0849], ["Al", "1a", 0.1074, 0.1831, 0.7199], ["Al", "1a", 0.1812, -0.0037, 0.3721], ["Al", "1a", 0.2913, 0.5009, 0.6008], ["Al", "1a", 0.3728, 0.6835, 0.2575], ["Al", "1a", 0.4436, 0.8495, 0.8956], ["Al", "1a", 0.4829, 0.5019, 0.9784], ["Al", "1a", 0.8755, 0.6831, 0.2549], ["Cr", "1a", 0.6043, 0.185, 0.7192], ["B", "1a", 0.7256, 0.9594, 0.4553], ["B", "1a", 0.7537, 0.4642, 0.518], ["O", "1a", 0.0746, 0.8169, 0.1517], ["O", "1a", 0.093, 0.1468, 0.1933], ["O", "1a", 0.1915, 0.9834, 0.8703], ["O", "1a", 0.192, 0.6108, 0.3965], ["O", "1a", 0.2718, 0.1091, 0.5745], ["O", "1a", 0.293, 0.4842, 0.1098], ["O", "1a", 0.3846, 0.6472, 0.7839], ["O", "1a", 0.3991, 0.3193, 0.8266], ["O", "1a", 0.4828, 0.8976, 0.3929], ["O", "1a", 0.5483, 0.7455, 0.1052], ["O", "1a", 0.5729, 0.404, 0.5813], ["O", "1a", 0.6797, 0.9769, 0.8738], ["O", "1a", 0.6931, 0.591, 0.3936], ["O", "1a", 0.7946, 0.0866, 0.5797], ["O", "1a", 0.8058, 0.4834, 0.1051], ["O", "1a", 0.8991, 0.8954, 0.3879], ["O", "1a", 0.9439, 0.2473, 0.8753], ["O", "1a", 0.9935, 0.3991, 0.5836]], "relaxed_in": "r²SCAN+U (U = 1 eV on Cr)", "starting_structure": "a calculated one from the Materials Project"}, "values": {"band_gap_eV": 5.6, "gap_type": "direct", "valence_top_at": "zone-boundary point k = (0, 0.5, −0.5)", "conduction_bottom_at": "zone-boundary point k = (0, 0.5, −0.5)", "least_direct_gap_eV": 5.6, "sizes_of_the_largest_moments_within_atomic_spheres_μB": {"Cr": 2.42}}, "ground_state": {"method": "r²SCAN+U", "program": "dft", "energy_above_hull_meV_per_atom": 7, "band_gap_eV": 3.98, "magnetic_order": "ferromagnetic", "kind_of_order_is_decided_in_this_method": false}, "notes_on_the_results": {"notes": ["Both edges belong to the majority spin.", "The valence bands are as high at the zone-boundary point k = (0, 0, 0.5), to within 0.01 eV.", "The remaining notes are on the crystal's structure and ground state.", "The magnetic order is undecided, since the lowest states are too close to rank with confidence.", "The gap depends on the order: in r²SCAN+U and on the same k-points, another state, with opposed spins and no net moment, has a gap that is 0.10 eV wider."]}, "run_times": {"this_property": ["HSE06 single point with band energies (30 atoms, 24 k-points, bands at 5 k-points, spin-polarised): 1.9 min on 16 vCPUs (AMD EPYC)."]}}